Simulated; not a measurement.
{"formula": "EuMnOSe", "space_group": "Cmc2_1", "property": "electric field gradients and quadrupole couplings", "method": {"name": "r²SCAN", "program": "dft", "known_error": "In our tests on 74 crystals, none a known magnet or with a U, 83 quadrupole couplings lay typically 10% from the measured ones, but small ones can be far off, and in four salts with nearly degenerate d orbitals Fe's Mössbauer splittings were mostly 1.6 to 3 times too large."}, "notes": ["The gradients are for atoms at rest. Vzz is the tensor's principal value of largest size. A coupling is the size of eQVzz/h, for the isotope's tabulated quadrupole moment Q (Stone, IAEA, INDC(NDS)-0833, 2021).", "Spin–orbit coupling is left out, which can move the gradients at and beside Eu. In our tests it moved some heavy elements' by next to nothing, and Bi's in Bi₂Se₃ by over half.", "We haven't compared a gradient at Eu with measurement, so the known error doesn't cover it.", "The gradients are those of the magnetic state, whose order, uneven filling of the orbitals or slight distortion can give a site a gradient or an asymmetry that the structure's symmetry forbids. Where it makes a site's atoms differ, the largest is given. An NQR line leaves out the hyperfine field of that order, which would split it.", "The remaining notes are on the crystal's structure and ground state.", "r²SCAN can make the volume of a compound of divalent Eu 5% too small.", "r²SCAN puts europium's filled 4f states too high, so the real gap may be much wider than r²SCAN's.", "r²SCAN can choose the wrong magnetic order, or give one to a crystal that really has none."], "caution": "The crystal's structure or ground state is in some doubt; see the notes after the results.", "values": {"sites": {"Eu": {"Vzz_1e21_V_per_m2": -14.9, "asymmetry": 0.75, "isotope": "151Eu", "quadrupole_coupling_size_MHz": 325, "highest_NQR_line_MHz": 89.6}, "Mn": {"Vzz_1e21_V_per_m2": -8.2, "asymmetry": 0.32, "Vzz_axis": "at 21° to its shortest bond (to O)", "isotope": "55Mn", "quadrupole_coupling_size_MHz": 65.5, "highest_NQR_line_MHz": 19.3}, "O": {"Vzz_1e21_V_per_m2": 2.96, "asymmetry": 0.47, "isotope": "17O", "quadrupole_coupling_size_MHz": 1.83, "highest_NQR_line_MHz": 0.528}, "Se": {"Vzz_1e21_V_per_m2": -5.93, "asymmetry": 0.13}}}, "structure": {"cell": {"a": 4.029, "b": 13.593, "c": 6.107}, "sites": [["Eu", "4a", 0, 0.159, 0], ["Mn", "4a", 0, 0.4462, 0.1086], ["O", "4a", 0, 0.4332, 0.4333], ["Se", "4a", 0, 0.1618, 0.4971]], "relaxed_in": "r²SCAN", "starting_structure": "a calculated one from the Open Quantum Materials Database"}, "ground_state": {"method": "r²SCAN", "program": "dft", "energy_above_hull_meV_per_atom": 16, "magnetic_order": "antiferromagnetic"}, "notes_on_the_results": {"notes": ["By Löwdin's projections, Mn's d orbitals hold 5.37 electrons, and dxy + dx²−y² − (dxz + dyz)/2 − dz² is −0.02, with z along the axis of Vzz. These counts move charge from anions to cations, so they compare only between sites with like neighbours, and to about 0.03 electron. A positive imbalance makes Vzz more positive, but uneven p orbitals, which aren't counted, often outweigh it.", "The remaining notes are on the crystal's structure and ground state.", "In its magnetic order, a distortion shifts atoms by up to 0.01 Å, which is averaged out in the structure that is given."]}, "run_times": {"this_property": ["r²SCAN single point with electric field gradients (16 atoms, 120 k-points, spin-polarised): 83 s on 16 vCPUs (Intel Xeon).", "r²SCAN single point (16 atoms, 120 k-points, spin-polarised): 1.8 min on 16 vCPUs (Intel Xeon).", "Together these used 51 vCPU-minutes."]}}